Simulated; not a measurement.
{"formula": "Na3Eu(CO3)3", "space_group": "Ama2", "property": "infrared spectrum", "method": {"name": "r²SCAN, from the harmonic vibrations at Γ and the Born charges, with those charges from Berry phases, and with the electronic permittivity in HSE06", "program": "dft", "known_error": "In our tests of r²SCAN on 200 measured infrared and Raman lines of 41 crystals, half of the frequencies were within 1.6% and nine in ten within 7%, soft ones worst, but no intensity was compared with a measurement; none of those tests was on a magnet."}, "notes": ["In our tests HSE06's electronic permittivity was 5% below the measured one in MnO, but 20 and 51% above it in two compounds of Eu.", "By symmetry, the optical modes are 20A2, seen in Raman spectra alone; and 26A1 + 20B1 + 27B2, seen in both Raman and infrared spectra.", "Only a few kinds of bond are examined in naming a mode's motion, so it may also stretch others.", "The magnetic order has less symmetry than the atoms, and the modes are averaged over its domains, so any splitting that it causes is left out.", "The lines are at their harmonic, transverse frequencies. Stability away from Γ wasn't calculated. Intensities are areas, averaged over directions and for a mole of the formula as it's written. A relative one has the largest as 100, and is null where symmetry forbids the line. Brackets give the direction of the field that is absorbed. Only the main shares of the kinetic energy are given.", "The remaining notes are on the crystal's structure and ground state.", "r²SCAN puts Eu's filled 4f levels too high, which narrows the gap of a compound of divalent Eu or closes it, and its volume can be 5% too small. It also binds trivalent Eu too weakly, by about 0.6 eV for each Eu atom beyond its usual error, in our test against measurement.", "Beside the open 4f shell of trivalent Ce, Eu or Yb, the gap in r²SCAN usually opens at the 4f levels, and was 4 to 8 times too narrow in our tests on five oxides.", "r²SCAN can choose the wrong magnetic order, or give one to a crystal that really has none."], "caution": "The crystal's structure or ground state is in some doubt; see the notes after the results.", "values": {"infrared_active_lines": 73, "strongest_line_cm-1": 1459, "its_intensity_km_per_mol": 2361, "total_intensity_km_per_mol": 10927, "highest_polar_longitudinal_frequency_cm-1": 1582, "lines": [{"frequency_cm-1": 74, "symmetry": "A2", "relative_intensity": null, "raman_active": true, "kinetic_energy": "O 56%, Eu 23%", "motion": "shifts CO₃ groups"}, {"frequency_cm-1": 76, "symmetry": "B2 (∥ b)", "relative_intensity": 0, "raman_active": true, "kinetic_energy": "Eu 57%, O 23%, Na 16%"}, {"frequency_cm-1": 77, "symmetry": "A1 (∥ c)", "relative_intensity": 0, "raman_active": true, "kinetic_energy": "Eu 62%, O 25%"}, {"frequency_cm-1": 79, "symmetry": "A2", "relative_intensity": null, "raman_active": true, "kinetic_energy": "O 68%, Na 20%"}, {"frequency_cm-1": 90, "symmetry": "B1 (∥ a)", "relative_intensity": 0, "raman_active": true, "kinetic_energy": "O 89%", "motion": "turns CO₃ groups"}, {"frequency_cm-1": 112, "symmetry": "A2", "relative_intensity": null, "raman_active": true, "kinetic_energy": "Na 45%, O 29%, Eu 22%"}, {"frequency_cm-1": 114, "symmetry": "B1 (∥ a)", "relative_intensity": 2, "raman_active": true, "kinetic_energy": "Na 81%"}, {"frequency_cm-1": 122, "symmetry": "B1 (∥ a)", "relative_intensity": 3, "raman_active": true, "kinetic_energy": "O 67%, Na 18%", "motion": "shifts CO₃ groups"}, {"frequency_cm-1": 125, "symmetry": "B2 (∥ b)", "relative_intensity": 0, "raman_active": true, "kinetic_energy": "O 75%, Na 20%", "motion": "turns CO₃ groups"}, {"frequency_cm-1": 129, "symmetry": "A2", "relative_intensity": null, "raman_active": true, "kinetic_energy": "O 67%, Na 17%", "motion": "shifts CO₃ groups"}, {"frequency_cm-1": 131, "symmetry": "B2 (∥ b)", "relative_intensity": 0, "raman_active": true, "kinetic_energy": "Na 81%"}, {"frequency_cm-1": 131, "symmetry": "A1 (∥ c)", "relative_intensity": 1, "raman_active": true, "kinetic_energy": "Na 69%"}, {"frequency_cm-1": 136, "symmetry": "B1 (∥ a)", "relative_intensity": 0, "raman_active": true, "kinetic_energy": "O 63%, Na 33%"}, {"frequency_cm-1": 141, "symmetry": "A1 (∥ c)", "relative_intensity": 0, "raman_active": true, "kinetic_energy": "O 70%", "motion": "shifts CO₃ groups"}, {"frequency_cm-1": 147, "symmetry": "A2", "relative_intensity": null, "raman_active": true, "kinetic_energy": "Na 64%, O 31%"}, {"frequency_cm-1": 149, "symmetry": "B1 (∥ a)", "relative_intensity": 1, "raman_active": true, "kinetic_energy": "Na 43%, O 39%"}, {"frequency_cm-1": 150, "symmetry": "B2 (∥ b)", "relative_intensity": 1, "raman_active": true, "kinetic_energy": "O 43%, Na 27%, Eu 21%"}, {"frequency_cm-1": 152, "symmetry": "A1 (∥ c)", "relative_intensity": 2, "raman_active": true, "kinetic_energy": "Na 81%"}, {"frequency_cm-1": 153, "symmetry": "A2", "relative_intensity": null, "raman_active": true, "kinetic_energy": "O 66%, Na 28%"}, {"frequency_cm-1": 157, "symmetry": "B1 (∥ a)", "relative_intensity": 3, "raman_active": true, "kinetic_energy": "O 61%, Na 16%"}, {"frequency_cm-1": 160, "symmetry": "B2 (∥ b)", "relative_intensity": 0, "raman_active": true, "kinetic_energy": "Na 73%, O 20%"}, {"frequency_cm-1": 163, "symmetry": "A2", "relative_intensity": null, "raman_active": true, "kinetic_energy": "O 62%, Na 25%"}, {"frequency_cm-1": 165, "symmetry": "A1 (∥ c)", "relative_intensity": 0, "raman_active": true, "kinetic_energy": "O 59%, Na 25%"}, {"frequency_cm-1": 171, "symmetry": "A1 (∥ c)", "relative_intensity": 0, "raman_active": true, "kinetic_energy": "Na 44%, O 36%, Eu 16%"}, {"frequency_cm-1": 175, "symmetry": "B1 (∥ a)", "relative_intensity": 0, "raman_active": true, "kinetic_energy": "Na 56%, O 39%"}, {"frequency_cm-1": 176, "symmetry": "B2 (∥ b)", "relative_intensity": 0, "raman_active": true, "kinetic_energy": "Na 48%, O 28%, Eu 16%"}, {"frequency_cm-1": 179, "symmetry": "A1 (∥ c)", "relative_intensity": 6, "raman_active": true, "kinetic_energy": "Na 47%, O 35%"}, {"frequency_cm-1": 181, "symmetry": "B1 (∥ a)", "relative_intensity": 0, "raman_active": true, "kinetic_energy": "O 62%, Na 33%", "motion": "turns CO₃ groups"}, {"frequency_cm-1": 183, "symmetry": "A2", "relative_intensity": null, "raman_active": true, "kinetic_energy": "O 76%", "motion": "turns CO₃ groups"}, {"frequency_cm-1": 184, "symmetry": "B2 (∥ b)", "relative_intensity": 5, "raman_active": true, "kinetic_energy": "Na 52%, O 42%"}, {"frequency_cm-1": 190, "symmetry": "B2 (∥ b)", "relative_intensity": 0, "raman_active": true, "kinetic_energy": "Na 64%, Eu 19%"}, {"frequency_cm-1": 196, "symmetry": "B1 (∥ a)", "relative_intensity": 5, "raman_active": true, "kinetic_energy": "O 72%, Na 26%", "motion": "turns CO₃ groups"}, {"frequency_cm-1": 202, "symmetry": "A1 (∥ c)", "relative_intensity": 0, "raman_active": true, "kinetic_energy": "O 77%"}, {"frequency_cm-1": 204, "symmetry": "B1 (∥ a)", "relative_intensity": 0, "raman_active": true, "kinetic_energy": "O 58%, Na 34%"}, {"frequency_cm-1": 206, "symmetry": "A2", "relative_intensity": null, "raman_active": true, "kinetic_energy": "O 86%", "motion": "turns CO₃ groups"}, {"frequency_cm-1": 208, "symmetry": "A1 (∥ c)", "relative_intensity": 2, "raman_active": true, "kinetic_energy": "O 53%, Na 43%"}, {"frequency_cm-1": 211, "symmetry": "A2", "relative_intensity": null, "raman_active": true, "kinetic_energy": "O 88%", "motion": "turns CO₃ groups"}, {"frequency_cm-1": 214, "symmetry": "B2 (∥ b)", "relative_intensity": 0, "raman_active": true, "kinetic_energy": "O 89%", "motion": "turns CO₃ groups"}, {"frequency_cm-1": 220, "symmetry": "B2 (∥ b)", "relative_intensity": 0, "raman_active": true, "kinetic_energy": "O 62%, Na 30%"}, {"frequency_cm-1": 223, "symmetry": "A2", "relative_intensity": null, "raman_active": true, "kinetic_energy": "O 55%, Na 39%"}, {"frequency_cm-1": 226, "symmetry": "A1 (∥ c)", "relative_intensity": 3, "raman_active": true, "kinetic_energy": "O 85%"}, {"frequency_cm-1": 232, "symmetry": "B2 (∥ b)", "relative_intensity": 0, "raman_active": true, "kinetic_energy": "Na 44%, O 40%"}, {"frequency_cm-1": 232, "symmetry": "B1 (∥ a)", "relative_intensity": 2, "raman_active": true, "kinetic_energy": "O 87%", "motion": "turns CO₃ groups"}, {"frequency_cm-1": 237, "symmetry": "A1 (∥ c)", "relative_intensity": 1, "raman_active": true, "kinetic_energy": "O 57%, Na 27%"}, {"frequency_cm-1": 242, "symmetry": "B2 (∥ b)", "relative_intensity": 5, "raman_active": true, "kinetic_energy": "O 75%", "motion": "stretches Eu–O"}, {"frequency_cm-1": 243, "symmetry": "A2", "relative_intensity": null, "raman_active": true, "kinetic_energy": "O 46%, Na 26%, Eu 19%"}, {"frequency_cm-1": 250, "symmetry": "A1 (∥ c)", "relative_intensity": 4, "raman_active": true, "kinetic_energy": "Na 47%, O 44%"}, {"frequency_cm-1": 251, "symmetry": "B1 (∥ a)", "relative_intensity": 14, "raman_active": true, "kinetic_energy": "O 61%, Na 18%", "motion": "shifts CO₃ groups"}, {"frequency_cm-1": 259, "symmetry": "A1 (∥ c)", "relative_intensity": 3, "raman_active": true, "kinetic_energy": "O 72%", "motion": "stretches Eu–O"}, {"frequency_cm-1": 262, "symmetry": "B2 (∥ b)", "relative_intensity": 11, "raman_active": true, "kinetic_energy": "O 57%, Na 32%"}, {"frequency_cm-1": 275, "symmetry": "A1 (∥ c)", "relative_intensity": 0, "raman_active": true, "kinetic_energy": "O 63%, Na 27%"}, {"frequency_cm-1": 280, "symmetry": "B1 (∥ a)", "relative_intensity": 0, "raman_active": true, "kinetic_energy": "O 80%", "motion": "turns CO₃ groups"}, {"frequency_cm-1": 281, "symmetry": "B2 (∥ b)", "relative_intensity": 1, "raman_active": true, "kinetic_energy": "O 61%, Na 25%"}, {"frequency_cm-1": 297, "symmetry": "B2 (∥ b)", "relative_intensity": 0, "raman_active": true, "kinetic_energy": "O 72%, C 16%", "motion": "shifts CO₃ groups"}, {"frequency_cm-1": 301, "symmetry": "A2", "relative_intensity": null, "raman_active": true, "kinetic_energy": "O 90%", "motion": "turns CO₃ groups"}, {"frequency_cm-1": 309, "symmetry": "B2 (∥ b)", "relative_intensity": 2, "raman_active": true, "kinetic_energy": "O 53%, Na 43%"}, {"frequency_cm-1": 338, "symmetry": "A1 (∥ c)", "relative_intensity": 0, "raman_active": true, "kinetic_energy": "O 69%, Na 26%"}, {"frequency_cm-1": 673, "symmetry": "B1 (∥ a)", "relative_intensity": 0, "raman_active": true, "kinetic_energy": "O 92%", "motion": "bends CO₃ groups"}, {"frequency_cm-1": 677, "symmetry": "B2 (∥ b)", "relative_intensity": 0, "raman_active": true, "kinetic_energy": "O 92%", "motion": "bends CO₃ groups"}, {"frequency_cm-1": 683, "symmetry": "A1 (∥ c)", "relative_intensity": 0, "raman_active": true, "kinetic_energy": "O 93%", "motion": "bends CO₃ groups"}, {"frequency_cm-1": 683, "symmetry": "A2", "relative_intensity": null, "raman_active": true, "kinetic_energy": "O 92%", "motion": "bends CO₃ groups"}, {"frequency_cm-1": 685, "symmetry": "B2 (∥ b)", "relative_intensity": 0, "raman_active": true, "kinetic_energy": "O 93%", "motion": "bends CO₃ groups"}, {"frequency_cm-1": 690, "symmetry": "A1 (∥ c)", "relative_intensity": 0, "raman_active": true, "kinetic_energy": "O 92%", "motion": "bends CO₃ groups"}, {"frequency_cm-1": 713, "symmetry": "B1 (∥ a)", "relative_intensity": 3, "raman_active": true, "kinetic_energy": "O 91%", "motion": "bends CO₃ groups"}, {"frequency_cm-1": 717, "symmetry": "A2", "relative_intensity": null, "raman_active": true, "kinetic_energy": "O 91%", "motion": "bends CO₃ groups"}, {"frequency_cm-1": 721, "symmetry": "A1 (∥ c)", "relative_intensity": 0, "raman_active": true, "kinetic_energy": "O 90%", "motion": "bends CO₃ groups"}, {"frequency_cm-1": 721, "symmetry": "B2 (∥ b)", "relative_intensity": 0, "raman_active": true, "kinetic_energy": "O 92%", "motion": "bends CO₃ groups"}, {"frequency_cm-1": 729, "symmetry": "B2 (∥ b)", "relative_intensity": 1, "raman_active": true, "kinetic_energy": "O 92%", "motion": "bends CO₃ groups"}, {"frequency_cm-1": 732, "symmetry": "A1 (∥ c)", "relative_intensity": 0, "raman_active": true, "kinetic_energy": "O 92%", "motion": "bends CO₃ groups"}, {"frequency_cm-1": 839, "symmetry": "B1 (∥ a)", "relative_intensity": 1, "raman_active": true, "kinetic_energy": "C 79%, O 21%", "motion": "bends CO₃ groups"}, {"frequency_cm-1": 843, "symmetry": "A2", "relative_intensity": null, "raman_active": true, "kinetic_energy": "C 79%, O 21%", "motion": "bends CO₃ groups"}, {"frequency_cm-1": 845, "symmetry": "A2", "relative_intensity": null, "raman_active": true, "kinetic_energy": "C 78%, O 22%", "motion": "bends CO₃ groups"}, {"frequency_cm-1": 846, "symmetry": "A1 (∥ c)", "relative_intensity": 4, "raman_active": true, "kinetic_energy": "C 78%, O 22%", "motion": "bends CO₃ groups"}, {"frequency_cm-1": 852, "symmetry": "B1 (∥ a)", "relative_intensity": 0, "raman_active": true, "kinetic_energy": "C 78%, O 22%", "motion": "bends CO₃ groups"}, {"frequency_cm-1": 853, "symmetry": "B2 (∥ b)", "relative_intensity": 2, "raman_active": true, "kinetic_energy": "C 78%, O 22%", "motion": "bends CO₃ groups"}, {"frequency_cm-1": 1076, "symmetry": "A1 (∥ c)", "relative_intensity": 0, "raman_active": true, "kinetic_energy": "O 99%", "motion": "stretches C–O symmetrically"}, {"frequency_cm-1": 1076, "symmetry": "B2 (∥ b)", "relative_intensity": 1, "raman_active": true, "kinetic_energy": "O 99%", "motion": "stretches C–O symmetrically"}, {"frequency_cm-1": 1083, "symmetry": "B1 (∥ a)", "relative_intensity": 4, "raman_active": true, "kinetic_energy": "O 100%", "motion": "stretches C–O symmetrically"}, {"frequency_cm-1": 1084, "symmetry": "A2", "relative_intensity": null, "raman_active": true, "kinetic_energy": "O 100%", "motion": "stretches C–O symmetrically"}, {"frequency_cm-1": 1096, "symmetry": "A1 (∥ c)", "relative_intensity": 0, "raman_active": true, "kinetic_energy": "O 100%", "motion": "stretches C–O symmetrically"}, {"frequency_cm-1": 1096, "symmetry": "B2 (∥ b)", "relative_intensity": 0, "raman_active": true, "kinetic_energy": "O 100%", "motion": "stretches C–O symmetrically"}, {"frequency_cm-1": 1398, "symmetry": "B2 (∥ b)", "relative_intensity": 0, "raman_active": true, "kinetic_energy": "C 71%, O 28%", "motion": "stretches C–O antisymmetrically"}, {"frequency_cm-1": 1403, "symmetry": "A1 (∥ c)", "relative_intensity": 37, "raman_active": true, "kinetic_energy": "C 72%, O 28%", "motion": "stretches C–O antisymmetrically"}, {"frequency_cm-1": 1419, "symmetry": "A2", "relative_intensity": null, "raman_active": true, "kinetic_energy": "C 72%, O 28%", "motion": "stretches C–O antisymmetrically"}, {"frequency_cm-1": 1430, "symmetry": "B1 (∥ a)", "relative_intensity": 77, "raman_active": true, "kinetic_energy": "C 72%, O 27%", "motion": "stretches C–O antisymmetrically"}, {"frequency_cm-1": 1438, "symmetry": "A1 (∥ c)", "relative_intensity": 5, "raman_active": true, "kinetic_energy": "C 71%, O 29%", "motion": "stretches C–O antisymmetrically"}, {"frequency_cm-1": 1457, "symmetry": "A2", "relative_intensity": null, "raman_active": true, "kinetic_energy": "C 73%, O 27%", "motion": "stretches C–O antisymmetrically"}, {"frequency_cm-1": 1459, "symmetry": "B2 (∥ b)", "relative_intensity": 100, "raman_active": true, "kinetic_energy": "C 71%, O 29%", "motion": "stretches C–O antisymmetrically"}, {"frequency_cm-1": 1470, "symmetry": "A1 (∥ c)", "relative_intensity": 15, "raman_active": true, "kinetic_energy": "C 73%, O 27%", "motion": "stretches C–O antisymmetrically"}, {"frequency_cm-1": 1483, "symmetry": "B1 (∥ a)", "relative_intensity": 65, "raman_active": true, "kinetic_energy": "C 73%, O 27%", "motion": "stretches C–O antisymmetrically"}, {"frequency_cm-1": 1484, "symmetry": "A1 (∥ c)", "relative_intensity": 30, "raman_active": true, "kinetic_energy": "C 73%, O 27%", "motion": "stretches C–O antisymmetrically"}, {"frequency_cm-1": 1491, "symmetry": "B2 (∥ b)", "relative_intensity": 26, "raman_active": true, "kinetic_energy": "C 73%, O 27%", "motion": "stretches C–O antisymmetrically"}, {"frequency_cm-1": 1553, "symmetry": "B2 (∥ b)", "relative_intensity": 3, "raman_active": true, "kinetic_energy": "C 72%, O 28%", "motion": "stretches C–O antisymmetrically"}]}, "structure": {"cell": {"a": 9.941, "b": 11.006, "c": 7.144}, "sites": [["Na", "4a", 0, 0, 0], ["Na", "4b", 0.25, 0.0164, 0.3189], ["Na", "4b", 0.25, 0.2936, 0.4327], ["Eu", "4b", 0.25, 0.2266, 0.9293], ["C", "4b", 0.25, 0.0105, 0.703], ["C", "8c", 0.0011, 0.2976, 0.7582], ["O", "4b", 0.25, 0.0076, 0.8858], ["O", "4b", 0.25, 0.1146, 0.6231], ["O", "4b", 0.25, 0.4118, 0.1094], ["O", "8c", 0.0098, 0.1984, 0.8507], ["O", "8c", 0.1101, 0.3584, 0.7273], ["O", "8c", 0.1127, 0.1624, 0.2011]], "relaxed_in": "r²SCAN", "starting_structure": "a measured one from the Crystallography Open Database"}, "ground_state": {"method": "r²SCAN", "program": "dft", "energy_above_hull_meV_per_atom": 0, "magnetic_order": "ferromagnetic", "kind_of_order_is_decided_in_this_method": false}, "notes_on_the_results": {"notes": ["The Born charges, as means over directions and each element's atoms, are 1.15 for Na, 3.68 for Eu, 2.14 for C and −1.51 for O. A line's dipole needn't follow from the mean Born charges, since their principal values run from 2.88 to 4.15 for Eu, from 0.23 to 4.07 for C and from −3.82 to −0.55 for O.", "The remaining notes are on the crystal's structure and ground state.", "Its Eu has a moment of about 6 μB, which marks it as trivalent, or nearly so. The real trivalent ion has no moment in its ground state, since its orbital moment, which is left out here, cancels its spin. r²SCAN also puts its one empty majority-spin 4f level at or just above the Fermi level, which closes any real gap or makes it far too narrow.", "The magnetic order is undecided, since the lowest states are too close to rank with confidence.", "The gap depends on the order: in r²SCAN and on the same k-points, another state, with opposed spins and no net moment, has a gap that is 0.06 eV wider.", "A distortion to a lower symmetry shifts atoms by up to 0.04 Å, which is averaged out in the structure that is given."]}, "run_times": {"this_property": ["r²SCAN finite-difference Γ-point phonons with their ground state (32 atoms, 96 k-points, spin-polarised): 2.4 h on 16 vCPUs (Intel Xeon).", "r²SCAN single point with Berry-phase polarisation, 97 runs (32 atoms, 144 k-points, spin-polarised): 43 s to 4.7 min each on 16 vCPUs, summing to 3.8 h.", "HSE06 single point (32 atoms, 24 k-points, spin-polarised): 2.5 min on 16 vCPUs (Intel Xeon).", "HSE06 DFPT permittivity and Born charges with their ground state (32 atoms, 24 k-points, further k-points of its own for the field's response, spin-polarised): 23 min on 32 vCPUs (Intel Xeon).", "Together these used 112 vCPU-hours."]}}